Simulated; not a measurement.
{"formula": "TlHgZrF7", "space_group": "Cmcm", "property": "relaxed structure and formation energy", "method": {"name": "r²SCAN", "program": "our DFT code", "known_error": "On oxides and halides in our tests, it missed measured formation enthalpies by 0.07 eV per atom and volumes by 1% on average. Its competing phases and elements may have used any of our builds. Put on one zero, their energies agreed within 0.13 meV per atom in nine of ten, but about one magnetic run in fifty ended in another state."}, "notes": ["The values with spin–orbit coupling rest on a further run, with no atom moved. All the others leave it out. In our tests on six compounds, our DFT code and VASP differed by 0.01 eV per atom on average in the coupling's effect on the formation energy.", "The hull is built from a list of measured and predicted phases of these elements, in the same method. Most of those were relaxed by a learned potential and then loosely by DFT, which in a few left the potential's cell as it was.", "In our tests the cohesive energies of 22 transition metals missed by 0.4 eV per atom on average, and a compound carries its elements' errors in proportion.", "Without spin–orbit coupling, which lowers free atoms of Tl, Pb, Bi and Po, the cohesive energy is too high.", "A label such as F1 counts that element's sites, in the structure's order.", "Our list of phases has no other structure of this formula, so none was compared.", "The gap of a halide in r²SCAN is typically 25 to 35% too narrow, by our tests.", "With spin–orbit coupling a gap in r²SCAN is usually too narrow, so it needn't be nearer the real one than the gap without."], "values": {"formation_energy_eV_per_atom": -2.917, "energy_above_hull_meV_per_atom": 14, "cohesive_energy_eV_per_atom": 4.36, "band_gap_eV": 4.4, "gap_is_direct": false, "least_direct_gap_eV": 4.48, "density_g_per_cm3": 6.22, "volume_Å3_per_atom": 16.81, "magnetic_order": "none", "formation_energy_with_spin_orbit_eV_per_atom": -2.889, "band_gap_with_spin_orbit_eV": 4.22, "least_direct_gap_with_spin_orbit_eV": 4.33, "dimensions_of_bonding": 3, "is_polar": false, "nearest_neighbours_Å": {"Zr–F": 2.01, "Hg–F": 2.28, "Tl–F": 2.98}, "neighbours": {"Tl": "10 F (4 at 2.98, 4 at 3.07 and 2 at 3.22 Å)", "Hg": "7 F at 2.28 to 2.37 Å [HgF₇ pentagonal bipyramid]", "Zr": "7 F at 2.01 to 2.13 Å [ZrF₇ pentagonal bipyramid]", "F1": "1 Zr at 2.03 Å and 1 Hg at 2.28 Å (Zr–F–Hg 180°)", "F2": "1 Zr at 2.01 Å, 1 Hg at 2.37 Å (Zr–F–Hg 169°) and 1 Tl at 3.22 Å", "F3 and F4": "1 Zr at 2.10 to 2.13 Å, 1 Hg at 2.29 to 2.35 Å (Zr–F–Hg 111 to 113°) and 2 Tl at 2.98 to 3.07 Å"}, "shortest_distances_of_other_pairs_Å": {"Hg–Zr": 3.68}, "lowest_mixture_of_other_formulas": [{"formula": "TlZrF5", "space_group": "P2_1/c", "share_of_atoms": 0.7, "formation_energy_eV_per_atom": -3.494, "structure_is_from": "the Materials Project"}, {"formula": "HgF2", "space_group": "Fm-3m", "share_of_atoms": 0.3, "formation_energy_eV_per_atom": -1.614, "structure_is_from": "the Materials Project"}], "energy_above_that_mixture_meV_per_atom": 14}, "structure": {"cell": {"a": 6.909, "b": 11.154, "c": 8.723}, "sites": [["Tl", "4a", 0, 0, 0], ["Hg", "4c", 0, 0.3101, 0.25], ["Zr", "4c", 0, 0.697, 0.25], ["F", "4c", 0, 0.5149, 0.25], ["F", "8f", 0, 0.2881, 0.5204], ["F", "8g", 0.1759, 0.8535, 0.25], ["F", "8g", 0.2084, 0.1436, 0.25]], "relaxed_in": "r²SCAN", "before_relaxation": {"source": "a calculated one from the Open Quantum Materials Database", "space_group": "Cmcm", "cell": {"a": 6.793, "b": 10.859, "c": 8.483}, "sites": [["Tl", "4a", 0, 0, 0], ["Hg", "4c", 0, 0.3099, 0.25], ["Zr", "4c", 0, 0.6996, 0.25], ["F", "4c", 0, 0.5142, 0.25], ["F", "8f", 0, 0.2771, 0.5157], ["F", "8g", 0.176, 0.8624, 0.25], ["F", "8g", 0.2063, 0.1388, 0.25]]}}, "notes_on_the_results": {"notes": ["DFT reaches this structure both by itself and after a learned potential has taken the relaxation's first steps. No distortion of lower symmetry was looked for, except any that an order of spins or orbitals brings, so the crystal may be unstable against one.", "Through its 10 F, Tl shares faces with 2 Tl, 2 Hg and 2 Zr, and corners with 4 Hg and 4 Zr. Through its 7 F, Hg shares faces with 2 Tl, edges with 2 Zr, and corners with 4 Tl and 3 Zr. Through its 7 F, Zr shares faces with 2 Tl, edges with 2 Hg, and corners with 4 Tl and 3 Hg.", "The formation energy is relative to hcp Tl, solid Hg, ω-Zr (lower in r²SCAN than its usual form) and F₂ molecules.", "No moments survive from a start with parallel spins.", "The band gap is indirect, from the zone-boundary point k = (0, 1, 0) to Γ. The least direct gap lies at Γ. Here k is in the reciprocal axes of the conventional cell."]}, "run_times": {"relaxation_and_ground_state": ["The learned potential PET-MAD, first guess at the structure, which DFT may not use (20 atoms): 13 s on 4 vCPUs (AMD EPYC).", "Our DFT code, r²SCAN single point, 3 runs (20 atoms): from 12 s (3×3×3 k-mesh) to 25 s (36 k-points, spin-polarised) on 4 vCPUs (Intel Xeon), summing to 60 s.", "Our DFT code, r²SCAN relaxation, 2 runs (20 atoms): 13 s (36 k-points, 6 steps) and 15 s (144 k-points, 2 steps) on 16 vCPUs (Intel Xeon).", "Our DFT code, r²SCAN relaxation (20 atoms, 3×3×3 k-mesh, 7 steps): 30 s on 4 vCPUs (Intel Xeon).", "Our DFT code, r²SCAN single point with band energies (20 atoms, 36 k-points, bands at 53 k-points): 32 s on 16 vCPUs (Intel Xeon).", "Our DFT code, r²SCAN single point with band energies (20 atoms, 36 k-points, bands at 9 k-points): 17 s on 4 vCPUs (Intel Xeon).", "Our DFT code, r²SCAN+SOC single point with band energies, 2 runs (20 atoms, 3×3×3 k-mesh): 16 s (with a search for the band edges over many further k-points) and 20 s (bands at 11 k-points) on 16 vCPUs (Intel Xeon).", "Together these used 34 vCPU-minutes."]}}